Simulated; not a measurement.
{"formula": "La5Zn2Ge", "space_group": "I4/mcm", "property": "magnetic ground state among collinear orders", "method": {"name": "r²SCAN", "program": "dft", "known_error": "On metals with no moment on V to Ni or in an f shell in our tests, it told rightly whether a magnet has a net moment or is an antiferromagnet in 4 of 7, gave moments to 7 of 18 that have no magnetic order, and made weak magnets' moments several times too large. Its competing phases and elements may have used any of our builds. Put on one zero, their energies agreed within 0.13 meV per atom in nine of ten, but about one magnetic run in fifty ended in another state."}, "notes": ["The moments are spins alone, and a site's is that within a sphere whose radius is about 0.4 of its atom's shortest bond.", "A label such as La1 counts that element's sites, in the structure's order."], "caution": "Some of these results are doubtful; see the notes after them.", "values": {"magnetic_order": "ferrimagnetic", "kind_of_order_is_decided_in_this_method": false, "net_moment_μB_per_formula_unit": 0.64, "magnetisation_T": 0.032, "site_moments_μB": {"La1": -0.23, "La2": 0.12}, "spin_polarisation_at_fermi_level_percent": -32, "list_of_orders": [{"order": "spins opposed in all of the La2–La2 pairs at 4.67 Å and all at 6.01 Å", "energy_meV_per_magnetic_atom": -0.1}, {"order": "parallel spins", "energy_meV_per_magnetic_atom": 0}, {"order": "parallel spins on La1 with La2 opposed", "energy_meV_per_magnetic_atom": 0.3}]}, "structure": {"cell": {"a": 7.856, "c": 15.262}, "sites": [["La", "4c", 0, 0, 0], ["La", "16l", 0.1702, 0.6702, 0.1531], ["Zn", "8h", 0.3841, 0.8841, 0], ["Ge", "4a", 0, 0, 0.25]], "relaxed_in": "r²SCAN", "starting_structure": "a calculated one from the Alexandria database"}, "ground_state": {"method": "r²SCAN", "program": "dft", "energy_above_hull_meV_per_atom": 42}, "notes_on_the_results": {"notes": ["By their coarse meshes of k-points, the list's energies can be several meV off.", "The polarisation is averaged over about 0.1 eV, and is negative since it favours the minority spin.", "The magnetic order is undecided, since the lowest states are too close to rank with confidence. One of them has opposed spins and no net moment, and the values are for another. Spins are parallel out to 3.45 Å, and opposed in all of the La1–La2 pairs at 3.74 Å and in none of the La2–La2 pairs at 3.78 Å. DFT often gives a metal weak moments that the real one lacks, so this one's may not be real.", "No state is clearly lower than this one, of those found from 29 collinear starts. The list's distances and energies, per La, are from rougher runs with fewer k-points, on the structure relaxed from parallel spins. With the full k-points, and relaxed only where that promised a gain, the best other state whose large spins aren't parallel lies 0.1 meV per La higher. The list leaves out further states, from +5.4 up. One rougher run, whose opposed spins are slight within the atomic spheres, ended 1.1 meV per La above parallel spins, and isn't counted among the other states."]}}